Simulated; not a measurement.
{"formula": "FePO4", "space_group": "I-4", "property": "relaxed structure and formation energy", "method": {"name": "r²SCAN+U (U = 2.5 eV on Fe)", "program": "dft", "known_error": "On oxides and halides with a U in our tests, it missed measured formation enthalpies by 0.03 eV per atom and volumes by 1% on average. Its competing phases and elements may have used any of our builds. Put on one zero, their energies agreed within 0.13 meV per atom in nine of ten, but about one magnetic run in fifty ended in another state."}, "notes": ["A learned potential took the relaxation's first steps, and DFT finished it. No distortion of lower symmetry was looked for, except any that an order of spins or orbitals brings, so the crystal may be unstable against one.", "The hull is built from a list of measured and predicted phases of these elements, in the same method. Most of those were relaxed by a learned potential and then loosely by DFT, which in a few left the potential's cell as it was.", "The energies of the metals with a U, and of O₂, F₂ and Cl₂, each have a shift that is fitted to measured formation enthalpies.", "The formation energy is relative to Fe's fitted energy, black P (measured enthalpies usually start from red P or else from white P, which lies higher) and O₂'s fitted energy.", "The relaxed crystal is itself among the listed phases, one from the Materials Project.", "Its gap is called direct or indirect in the zone of the magnetic cell, which is twice as large as the crystal's primitive cell and folds its bands.", "In our tests on oxides, the gap in r²SCAN with a U missed measured ones by 0.5 eV on average, and was about as often too wide as too narrow.", "r²SCAN+U can choose the wrong magnetic order, or give one to a crystal that really has none."], "caution": "Some of these results are doubtful; see the notes after them.", "values": {"formation_energy_eV_per_atom": -2.169, "energy_above_hull_meV_per_atom": 28, "band_gap_eV": 3.3, "gap_is_direct": false, "least_direct_gap_eV": 3.34, "density_g_per_cm3": 2.51, "volume_Å3_per_atom": 16.6, "magnetic_order": "antiferromagnetic", "kind_of_order_is_decided_in_this_method": true, "net_moment_μB_per_formula_unit": 0.0, "dimensions_of_bonding": 3, "is_polar": false, "nearest_neighbours_Å": {"P–O": 1.53, "Fe–O": 1.87}, "neighbours": {"Fe": "4 O at 1.87 Å [FeO₄ tetrahedron]", "P": "4 O at 1.53 Å", "O": "1 P at 1.53 Å and 1 Fe at 1.87 Å (P–O–Fe 139°)"}, "lowest_mixture_of_other_formulas": [{"formula": "Fe4(P2O7)3", "space_group": "P2_1/c", "share_of_atoms": 0.646, "formation_energy_eV_per_atom": -2.243, "structure_is_from": "the Materials Project"}, {"formula": "Fe4O3(PO4)2", "space_group": "P-1", "share_of_atoms": 0.354, "formation_energy_eV_per_atom": -2.043, "structure_is_by_analogy": true}], "energy_above_that_mixture_meV_per_atom": 3}, "measured": ["Measured on FePO4 (α, trigonal, P3121): density 3.05 g/cm³ (298 K, average of several determinations, X-ray crystal structure).", "Measured on FePO4 (α, trigonal, P3121): density 3.02 g/cm³.", "Measured on FePO4 (phase not stated): formation enthalpy -1297.5 kJ/mol (298 K).", "Measured on FePO4 (phase not stated): formation enthalpy -299.6 kcal/mol, or -2.165 eV/atom (298 K).", "Measured on FePO4 (P3121): volume 13.73 Å³/atom (diffraction).", "Measured on FePO4 (P3121): volume 13.62 Å³/atom (173 K, diffraction)."], "structure": {"cell": {"a": 5.107, "c": 7.636}, "sites": [["Fe", "2a", 0, 0, 0], ["P", "2c", 0, 0.5, 0.25], ["O", "8g", 0.1151, 0.281, 0.1361]], "relaxed_in": "r²SCAN+U (U = 2.5 eV on Fe)", "before_relaxation": {"source": "a calculated one from the Alexandria database", "space_group": "I-4", "cell": {"a": 5.23, "c": 7.73}, "sites": [["Fe", "2a", 0, 0, 0], ["P", "2c", 0, 0.5, 0.25], ["O", "8g", 0.1029, 0.2797, 0.1365]]}}, "notes_on_the_results": {"notes": ["Through its 4 O, Fe shares corners with 4 P. Through its 4 O, P shares corners with 4 Fe.", "The crystal lies 28 meV per atom above another structure of this formula, one from the Materials Project in space group P-1. That structure has a formation energy of −2.197 eV per atom and 13.0 Å³ per atom, and is listed with 12 atoms in its primitive cell. On its own mesh of k-points, that structure's gap is 2.9 eV in r²SCAN+U (a full calculation may find another magnetic order, and a gap that differs by about 1 eV).", "Another structure of this formula, a measured one (COD 1518115) in space group P3_121, lies 11 meV per atom below the crystal.", "Occupations of the d shells' natural orbitals, out of 1 for each spin, with U = 2.5 eV on Fe: Fe, majority 0.99 × 5 and minority 0.20, 0.18 × 2, 0.13, 0.09."]}, "run_times": {"relaxation_and_ground_state": ["The learned potential PET-OMat, first guess at the structure, which DFT may not use (6 atoms): 6 s on 4 vCPUs (Intel Xeon).", "r²SCAN+U single point, 8 runs (spin-polarised): from 6 s (6 atoms, 108 k-points) to 15 s (12 atoms, 200 k-points) on 4 vCPUs (Intel Xeon), summing to 82 s.", "r²SCAN+U relaxation (6 atoms, 108 k-points, spin-polarised, 7 steps): 25 s on 4 vCPUs (Intel Xeon).", "r²SCAN+U single point (6 atoms, 4×4×4 k-mesh, light settings): 7 s on 4 vCPUs (Intel Xeon).", "r²SCAN+U single point with band energies, 2 runs (12 atoms, 200 k-points, spin-polarised): 13 s (bands at 21 k-points) and 19 s (bands at 48 k-points) on 16 vCPUs (Intel Xeon).", "Together these used 17 vCPU-minutes."]}}